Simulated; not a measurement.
{"material": "amorphous Si₇₉Ca₂₁ oxide", "nominal_atomic_percent": {"Ca": 7.53, "O": 64.16, "Si": 28.32}, "how_its_cells_were_made": "The learned potential PET-MAD-S 1.6 cooled 6 melts of about 99 atoms (starting temperature 3800 to 4400 K) at 83 to 96 K/ps, with its pressure corrected to DFT's, to 45% of their starting temperature, and then to 300 K in a few ps. VASP, in r²SCAN+rVV10 without spin, then relaxed each glass's atoms and volume at 0 K. Springs kept the hot anions from pairing. So fast a quench leaves more disorder than a real glass has, and the composition may really crystallise or unmix.", "cell": "Number 5 of 6. One cell's values scatter about the glass's.", "atoms_in_the_cell": {"Ca": 7, "O": 63, "Si": 28}, "structure": {"method": "A learned potential's quench, last relaxed in r²SCAN+rVV10 by our DFT code.", "cubic_cell_side_angstrom": 11.418, "positions_angstrom": {"Ca": [[11.21, 11.21, 1.68], [1.24, 7.42, 5.16], [9.9, 6.07, 7.12], [10.39, 8.47, 9.63], [8.14, 11.08, 4.49], [3.66, 1.01, 0.43], [2.78, 9.06, 2.5]], "O": [[5.31, 6.85, 8.0], [6.11, 5.01, 0.25], [0.93, 3.16, 3.08], [11.08, 7.14, 3.2], [10.55, 1.48, 7.25], [7.49, 6.23, 6.41], [7.6, 3.21, 10.46], [6.27, 2.6, 8.2], [7.57, 9.99, 0.21], [8.81, 3.29, 8.09], [2.56, 6.99, 7.53], [4.39, 3.04, 0.78], [7.59, 7.54, 1.27], [3.68, 5.71, 0.72], [9.59, 10.54, 6.4], [4.07, 10.91, 2.07], [5.72, 8.37, 10.73], [3.83, 8.72, 8.96], [8.72, 5.26, 0.22], [6.02, 7.14, 4.53], [1.89, 4.67, 8.49], [10.91, 5.47, 5.21], [0.2, 1.04, 10.81], [1.03, 0.68, 4.08], [0.81, 10.99, 6.46], [7.13, 5.09, 8.66], [2.09, 6.63, 10.16], [2.12, 2.71, 10.22], [3.32, 8.33, 0.2], [8.18, 1.67, 3.77], [0.61, 9.17, 1.74], [0.23, 3.57, 0.52], [7.72, 3.41, 1.73], [0.08, 6.69, 8.53], [9.37, 1.1, 9.53], [3.15, 0.19, 5.57], [10.31, 4.75, 2.63], [8.64, 6.36, 4.05], [9.05, 8.3, 7.89], [6.75, 10.43, 2.62], [10.33, 7.31, 0.66], [1.77, 9.56, 4.48], [3.64, 2.82, 8.0], [7.96, 0.93, 1.17], [11.07, 3.12, 9.37], [4.15, 4.44, 9.95], [11.0, 10.72, 8.7], [8.35, 7.68, 10.46], [10.09, 2.19, 2.0], [8.1, 8.63, 5.38], [1.74, 1.13, 1.64], [4.32, 8.4, 6.24], [4.82, 9.29, 3.86], [1.44, 6.81, 1.3], [9.24, 10.47, 2.51], [5.36, 4.58, 6.78], [10.23, 10.31, 11.1], [10.68, 8.09, 5.92], [4.94, 2.18, 5.89], [3.29, 7.23, 4.07], [5.41, 0.41, 4.22], [3.28, 2.05, 3.76], [4.21, 10.69, 10.64]], "Si": [[2.95, 3.68, 9.18], [5.23, 10.66, 3.1], [4.28, 9.15, 10.48], [6.29, 5.73, 7.43], [0.55, 2.64, 10.65], [1.6, 6.26, 8.68], [4.57, 7.93, 4.69], [2.66, 6.82, 0.22], [4.16, 1.24, 4.86], [1.81, 1.78, 3.1], [7.17, 8.47, 11.35], [8.44, 2.06, 2.27], [7.41, 3.51, 8.9], [7.55, 7.11, 5.0], [11.11, 3.45, 2.07], [10.22, 5.87, 3.84], [10.5, 0.06, 10.1], [4.01, 7.77, 7.69], [4.57, 4.46, 0.15], [10.85, 11.3, 7.16], [8.8, 6.83, 0.42], [9.4, 8.86, 6.44], [0.12, 7.67, 1.73], [1.71, 11.0, 5.11], [7.49, 4.19, 0.35], [7.98, 10.78, 1.57], [9.96, 2.26, 8.55], [5.03, 3.04, 7.22]]}}, "density": {"method": "The volume that VASP's r²SCAN+rVV10 gave after the learned potential's quench.", "known_error": "It was 4% from the measured density (root mean square) in 45 oxide glasses and dense films.", "g_per_cm3": 2.31}, "thermal_conductivity": {"method": "Calculated by the harmonic theory of Allen and Feldman, in r²SCAN+rVV10 without spin, by our plane-wave PAW DFT code. That relaxed the cell's atoms again at its volume, to 0.003 eV/Å, and found its force constants by perturbation theory, at 500 eV and Γ. They were interpolated to 4×4×4 wavevectors, with the long-ranged forces of the Born charges. A mode's diffusivity sums its couplings to the others by the heat flux, and we gave that sum's delta function a Gaussian's standard deviation of 1.4 meV, which is four spacings of the lower half of the modes. The modes have Bose–Einstein statistics, and the structure is frozen at every temperature. Anharmonicity, the long free paths of sound waves, any electrons' heat and a film's interfaces are left out.", "known_error": "It usually reads low, and it failed its check on films. For about 55 bulk oxide glasses at room temperature, it gave a median 0.8 of the measured value, and 0.65 to 1.1 for eight in ten. About a quarter of those were measured as diffusivities, which we multiplied by our own heat capacities. For 19 oxide and nitride films the median was 0.8 too, but that range was 0.5 to 1.6, and it predicted the changes between one laboratory's films no better than assuming none. In–Zn and In–Ga–Zn oxides read 0.45 to 0.75, and no oxide of Hf or Zr could be checked. Other temperatures are nearly unchecked, and the cold values can be much lower still, as Si₃N₄'s was at 100 K.", "at_300_k_w_per_m_k": 0.777, "along_x_y_and_z_at_300_k_w_per_m_k": [0.932, 0.716, 0.685], "by_temperature_w_per_m_k": {"100 K": 0.405, "150 K": 0.553, "200 K": 0.653, "250 K": 0.724, "300 K": 0.777, "400 K": 0.851, "500 K": 0.897, "600 K": 0.928}}, "dielectric_response": {"method": "Perturbation theory in r²SCAN+rVV10 by our DFT code, on a shifted 2×2×2 mesh, with the ions' part from the harmonic modes at Γ. One soft mode can dominate that part in a cell.", "known_error": "These weren't themselves checked against measurements. In 356 oxide cells both constants were a median 2% above those of a method in VASP, whose static constant erred by about 25% against measured oxides. That one was 1.6 to 1.8 times too high for five of nine films with much La or Zr, and only 0.4 to 0.6 of the four highest measured constants, those of Nb₂O₅, SrTa₂O₆, LaLuO₃ and a bismuth borate.", "electronic_dielectric_constant": 2.25, "static_dielectric_constant": 4.81, "mean_born_charges_e": {"Ca": 2.27, "O": -1.64, "Si": 3.11}}, "run_times": ["r²SCAN+rVV10 relaxation, perturbation theory with a field and Allen–Feldman sums in our DFT code (98 atoms): 447 s on 16 vCPUs (AMD EPYC)."]}